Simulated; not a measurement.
{"formula": "BaTiO3", "space_group": "P6_3/mmc", "property": "large polarons", "method": {"name": "r²SCAN, by Fröhlich's model and Feynman's solution of it, from the band masses, the Born charges and the vibrations at Γ", "program": "dft", "known_error": "In our tests on six simple semiconductors and halides, the electrons' coupling lay within 20% of the value that follows from measurements in five (listed by Devreese, arXiv:cond-mat/0004497) and was half of it in CuCl (whose measured phonon we took from memory), and holes, edges of d or f bands and compounds of Pb, Bi or Po weren't tested."}, "notes": ["Masses are in electron masses, at the polar phonons' energy from each band edge, and α is the Fröhlich coupling. The model leaves out short-range forces, which can trap a carrier whatever its α.", "The remaining notes are on the crystal's structure and ground state.", "The crystal lies 8 meV per atom above another structure of this formula, a measured one (COD 9016624) in space group R3m.", "A real form can lie above another if it is made at high pressure or temperature. DFT can also misrank two forms, as r²SCAN puts rutile above anatase, and hcp Co above bcc.", "The gap in r²SCAN is typically 20 to 30% too narrow, by our tests."], "caution": "Some of these results are doubtful; see the notes after them.", "values": {"electron_frohlich_coupling": null, "electron_polaron_binding_meV": null, "electron_polaron_mass_m_e": null, "hole_frohlich_coupling": null, "hole_polaron_binding_meV": null, "hole_polaron_mass_m_e": null, "mean_longitudinal_polar_phonon_meV": null}, "structure": {"cell": {"a": 5.727, "c": 13.954}, "sites": [["Ba", "2b", 0, 0, 0.25], ["Ba", "4f", "1/3", "2/3", 0.097], ["Ti", "2a", 0, 0, 0], ["Ti", "4f", "1/3", "2/3", 0.6537], ["O", "6h", 0.5179, 0.0358, 0.25], ["O", "12k", 0.1652, 0.3304, 0.5806]], "relaxed_in": "r²SCAN", "starting_structure": "a measured one from the Crystallography Open Database"}, "ground_state": {"method": "r²SCAN", "program": "dft", "energy_above_hull_meV_per_atom": 8, "magnetic_order": "none"}, "notes_on_the_results": {"notes": ["A vibration at Γ is imaginary, at 123i cm⁻¹, so the crystal would distort. That vibration's kinetic energy is 52% O and 47% Ti.", "ε∞ is 5.45. What follows is for the undistorted crystal, and leaves out any vibration that stays imaginary with the long wave's own field. By the others, 1/ε∞ − 1/ε₀, as a mean over directions, is 0.195, which is over 1/ε∞, as it can be only in an unstable crystal. The longitudinal polar modes that screen most lie between 51 and 88 meV. Of all this, only ε∞ counts as a value.", "Electrons, at Γ: the conductivity mass is 0.77, and α uses ⟨√m⟩² = 0.78. Summed over the polar modes, α is 2.96, and with a mean phonon of 57 meV the length √(ħ/2mω) is 9.3 Å. The polaron is bound by 176 meV, and its mass is 1.4. None of these numbers for the electrons counts as a value, since the crystal would distort.", "Holes, at Γ: the conductivity mass is 2.6, and α uses ⟨√m⟩² = 2.6. Summed over the polar modes, α is 5.38, and with a mean phonon of 58 meV the length √(ħ/2mω) is 5.0 Å. The polaron is bound by 337 meV, and its mass is 13. So heavy a carrier, with so short a length, may really be a small polaron, which this model doesn't describe. None of these numbers for the holes counts as a value, since the crystal would distort."]}, "run_times": {"this_property": ["r²SCAN DFPT Γ-point phonons, permittivity and Born charges with their ground state (30 atoms, 50 k-points, further k-points of its own for the field's response): 1.8 min on 16 vCPUs (AMD EPYC).", "r²SCAN single point with band energies (30 atoms, 32 k-points, bands at 42 k-points): 12 s on 16 vCPUs (AMD EPYC).", "Together these used 31 vCPU-minutes."]}}